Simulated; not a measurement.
{"fragment": "Cl", "formula": "Cl", "covered_by": "Ni*, 18 in the cell, or 15.6 a nm²", "face": "NiSi₂(111)", "about": "Part of a network of reactions for the thermal atomic layer deposition of NiSi2 on itself. The slab was cut from the crystal at rev-vdW-DF2's lattice (a = 5.437 Å), and is 10.9 Å thick, with its lowest 50% of atoms held and Si outermost. In rev-vdW-DF2 it had the lowest surface energy of 18 endings of 9 low-index faces that aren't polar, each in its smallest cell, at chemical potentials midway between those of the film's equilibria with its two neighbouring solids. In rev-vdW-DF2's tests of this slab with Cl, CO and an adatom, a finer k-mesh than the energies' moved an energy of adsorption by up to 0.02 eV (2.5%), a wider cell (where the site was the same) by 0.009 eV (1.1%), and more held layers by 0.01 eV (1.2%), where the percentages are of those energies' mean size.", "method": "Plane-wave PAW DFT in our DFT code. rev-vdW-DF2 made the structures and vibrations, from starts that learned potentials proposed, and r²SCAN+rVV10, optB88-vdW and RPBE are single points on those structures. optB88-vdW is close kin to rev-vdW-DF2, so their agreement shows little. RPBE has no dispersion, so it binds large fragments too weakly, to the slab and to each other. A star marks what is adsorbed. Energies are electronic, with no zero-point energy unless they say so. PET-MAD ran with D3 dispersion. The slab is Ni36Si72, with its lowest 54 atoms held, in a cell of 1.15 nm² by 27.5 Å, with a dipole correction. Its k-mesh is 2×2 shifted for structures and 3×3 shifted for energies, which are extrapolated from a Gaussian smearing of 0.2 eV. Each energy had a search for lower electronic states. rev-vdW-DF2's also tested for a magnet, and the other methods have spin only where it found one. But r²SCAN+rVV10, which favours magnets, was tried with spin on this layer in any case. In a bond or a structure the slab's atoms are marked (s) and the layer's (l), and z is from the slab's highest atom under the layer alone. Atoms count as bonded within 1.22 times the sum of their covalent radii plus 0.1 Å, and hollows of different stacking aren't told apart. Wavenumbers are with the slab held still, so by the reduced mass the stretch of a bond to one of its atoms is too low, by up to about half where that atom is much the lighter. The layer is held still too, so the stretch of a heavy atom's bond to one of its light atoms can be several times too low. The layer serves as the surface. Its atoms stay near their places in the lowest arrangement found in which all touch the slab, and none of the slab's moves by over about 1.8 Å. Each energy is taken against that layer alone. Whatever the equation names is added to the whole layer. Whether such a layer would form, or last at a process's temperature, isn't tested here.", "the_layer_alone_in_rev-vdW-DF2": {"copies_by_their_bonds": {"Ni to 3 Ni and 4 Si": 9, "Ni to 1 Ni and 3 Si": 9}, "contacts_of_bonding_length_between_copies": {"Ni–Ni": 27}, "it_rebuilds_the_face": "It moves atoms of the slab by up to about 1.4 Å."}, "known_errors": ["Against 9 binding energies of H, O and small molecules on Ru, Rh and Ir, derived from measurements, the mean absolute error was 0.33 eV (29% of the mean size) in rev-vdW-DF2, 0.49 (43%) in r²SCAN+rVV10, 0.33 (29%) in optB88-vdW and 0.29 (25%) in RPBE. In rev-vdW-DF2, all of them were too strong. RPBE's error is mostly that of NH₃ and two alkanes, which it binds too weakly or not at all. In rev-vdW-DF2, 7 differences between them of over 0.2 eV (0.61 on average) were 25% off, and 100% had the right sign. So rev-vdW-DF2 missed our pass mark (0.2 eV and 25%, with differences under 50% off and 85% right in sign). Trends between faces are barely tested. No measured case had a halogen, a precursor or a large ligand, or was on Mo or a compound.", "That check is of clean faces. Among spectators only two values were checked, water's binding among O on Ru and CO's barrier to burning among O on Rh (with 0.44 of a layer, against the measured 0.5), and the mean absolute error was 0.18 eV (20% of the mean size) in rev-vdW-DF2, 0.33 (37%) in r²SCAN+rVV10, 0.18 (21%) in optB88-vdW and 0.27 (30%) in RPBE. These are too few for a pass.", "A lower arrangement may exist. A fragment that is no step's reactant has seldom had such a start.", "Of 161 random states and tops on covered faces, a search twice as long from another seed found one lower by over 0.1 eV for 29 (18%), by 1.12 eV at most, and only a higher one for 25. It found one for 1 of the 2 that had none.", "In 14 random cases with no spin in the narrower cells, VASP's r²SCAN+rVV10 gave the saddles' heights over their two ends within 0.008 eV of this program's on average (1.0% of their mean size), and 0.04 eV at worst."], "search": "The learned potential PET-MAD relaxed 32 starts. Another learned potential relaxed the lowest again, with more starts. DFT relaxed 4 of the proposed structures.", "reaction": "Cl(g) → Cl*", "its_energy_eV": {"covered": {"rev-vdW-DF2": -3.23, "r²SCAN+rVV10": -3.31, "optB88-vdW": -3.19, "RPBE": -2.77, "range": "0.54 eV, 17% of their mean size (0.12 eV without RPBE)", "signs": "agree"}, "clean": {"rev-vdW-DF2": -3.57, "r²SCAN+rVV10": -3.67, "optB88-vdW": -3.57, "RPBE": -3.21}}, "rise_from_the_clean_face_eV": {"rev-vdW-DF2": 0.34, "r²SCAN+rVV10": 0.36, "optB88-vdW": 0.38, "RPBE": 0.44, "range": "0.10 eV, 26% of their mean size (0.04 eV without RPBE)", "signs": "agree"}, "in_rev-vdW-DF2": {"bonded": "Cl to 2 Ni", "bonded_on_the_clean_face": "Cl to 1 Si", "bonds_to_the_slab_Å": {"Cl1–Ni(l)": [2.34, 2.34]}, "bader_charge_e": -0.51, "work_function_eV": {"the_layer_alone": 4.96, "with_it": 5.16}, "wavenumbers_cm-1": "75 138 202", "structure_Å": "Cl1 0.00 0.00 2.25; Ni(l) 0.95 1.44 0.67; Ni(l) -0.77 -1.54 0.67"}, "run_times": ["a search for a fragment's layers with the learned potential PET-MAD (135 atoms): 3,081 s on 16 vCPUs (AMD EPYC).", "anneals by molecular dynamics, and relaxations with a learned potential, and not DFT (126 atoms): 50 s on one shared H100.", "relaxations with a learned potential, and not DFT, 2 runs (126 to 127 atoms): 1 to 6 s each on one shared H100.", "rev-vdW-DF2 relaxation of a slab in our DFT code, 7 runs (126 to 127 atoms): 175 to 438 s each on 16 vCPUs (AMD EPYC, Intel Xeon).", "rev-vdW-DF2 single point on a slab in our DFT code, with a search for lower electronic states, 3 runs (126 to 127 atoms): 46 to 551 s each on 16 vCPUs (AMD EPYC, Intel Xeon).", "a search for a fragment's poses with the learned potential PET-MAD (127 atoms): 80 s on 16 vCPUs (AMD EPYC).", "r²SCAN+rVV10 single point on a slab in our DFT code, with a search for lower electronic states, 2 runs (126 to 127 atoms): 280 to 333 s each on 16 vCPUs (AMD EPYC).", "optB88-vdW single point on a slab in our DFT code, with a search for lower electronic states, 2 runs (126 to 127 atoms): 78 to 89 s each on 16 vCPUs (AMD EPYC).", "RPBE single point on a slab in our DFT code, with a search for lower electronic states, 2 runs (126 to 127 atoms): 69 to 116 s each on 16 vCPUs (AMD EPYC, Intel Xeon).", "r²SCAN+rVV10 single point on a slab in our DFT code, with a search for lower electronic states, 2 runs (126 to 127 atoms): 407 to 975 s each on 32 vCPUs (AMD EPYC).", "rev-vdW-DF2 force constants of an adsorbate by finite differences in our DFT code (127 atoms): 190 s on 16 vCPUs (Intel Xeon)."]}